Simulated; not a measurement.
{"formula": "La2ScPt3Sn4", "space_group": "P-4m2", "property": "plasma frequency and Fermi velocity", "method": {"name": "r²SCAN", "program": "The DFT code and BoltzTraP2 26.3.1", "known_error": "In our tests on 28 metals, its plasma frequencies missed the measured ones by 13% in the median and were mostly too high, most of all in the magnets Fe and FeSn, at 1.7 and 2.6 times the measured."}, "notes": ["BoltzTraP2 interpolated the bands from 576 irreducible k-points. The sums over the Fermi surface are at 300 K, without spin–orbit coupling. The plasma frequency is Drude's, unscreened. All electrons are taken to have one mean free path λ, which isn't calculated. Correlations that make electrons heavier are left out."], "structure": {"cell": {"a": 4.47, "c": 11.787}, "sites": [["La", "2g", 0, 0.5, 0.2593], ["Sc", "1a", 0, 0, 0], ["Pt", "1b", 0.5, 0.5, 0], ["Pt", "2g", 0, 0.5, 0.6274], ["Sn", "1c", 0.5, 0.5, 0.5], ["Sn", "1d", 0, 0, 0.5], ["Sn", "2g", 0, 0.5, 0.8524]], "relaxed_in": "r²SCAN", "starting_structure": "a calculated one from the Alexandria database"}, "values": {"plasma_frequency_eV": 3.38, "rms_fermi_velocity_1e5_m_per_s": 5.14, "resistivity_times_mean_free_path_1e-16_ohm_m2": 23.6, "lowest_plasma_frequency_eV": 1.61, "highest_plasma_frequency_eV": 3.98, "resistivity_times_mean_free_path_along_best_axis_1e-16_ohm_m2": 17.4, "resistivity_times_mean_free_path_along_worst_axis_1e-16_ohm_m2": 82.9}, "ground_state": {"method": "r²SCAN", "program": "dft", "energy_above_hull_meV_per_atom": 94, "magnetic_order": "none"}, "notes_on_the_results": {"notes": ["The plasma frequency is 3.98 eV in the ab plane and 1.61 along c, with a root mean square of 3.38. On their own k-mesh, these sums have 0.39 states per eV and atom at the Fermi level.", "The resistivity times λ is 17.4 × 10⁻¹⁶ Ω m² in the ab plane and 82.9 along c, with a harmonic mean of 23.6."]}, "run_times": {"this_property": ["r²SCAN single point with band energies (10 atoms, 196 k-points, bands at 45 k-points): 38 s on 4 vCPUs (Intel Xeon).", "r²SCAN single point with band energies, 6 runs (10 atoms, 196 k-points): from 11 s (bands at 98 k-points) to 28 s (bands at 320 k-points) on 16 vCPUs (AMD EPYC), summing to 2.2 min.", "BoltzTraP2, band interpolation and Boltzmann transport, 4 runs (10 atoms, 6 bands): from 3 s (234 irreducible k-points) to 4 s (576 irreducible k-points) on 4 vCPUs (AMD EPYC), summing to 15 s.", "Together these used 38 vCPU-minutes."]}}